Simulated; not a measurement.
{"formula": "C9H13F6N2O2PRu", "space_group": "P1", "property": "relaxed structure and formation energy", "method": {"name": "r²SCAN+rVV10", "program": "dft", "known_error": "On molecular and organic crystals with hydrogen in our tests, none with a Hubbard U, it put 14 formation energies 0.1 eV per atom below their measured enthalpies, and made volumes 5% too small, on average. Its competing phases and elements may have used any of our builds. Put on one zero, their energies agreed within 0.13 meV per atom in nine of ten, but about one magnetic run in fifty ended in another state."}, "notes": ["The hull is built from a list of measured and predicted phases of these elements, in the same method. Most of those were relaxed by a learned potential and then loosely by DFT, which in a few left the potential's cell as it was.", "In our tests the cohesive energies of 22 transition metals missed by 0.4 eV per atom on average, and a compound carries its elements' errors in proportion.", "The formation energy leaves out zero-point energy, which matters with so much hydrogen, and in our tests those of compounds rich in N–H bonds lay 0.06 to 0.19 eV per atom below their measured enthalpies.", "The cohesive energy is relative to free atoms, and not to free molecules.", "An organic compound can lie far above the hull and still keep, since its bonds change only over high barriers.", "The groups are judged by their atoms' distances, and leave out bonds to metals.", "A label such as N1 counts that element's sites, in the structure's order.", "Our list of phases has no other structure of this formula, so none was compared.", "In a crystal of molecules, the gap in r²SCAN+rVV10 was typically 35 to 45% narrower than by G₀W₀ in our tests."], "caution": "Some of these results are doubtful; see the notes after them.", "values": {"formation_energy_eV_per_atom": -0.825, "energy_above_hull_meV_per_atom": 150, "cohesive_energy_eV_per_atom": 4.67, "band_gap_eV": 3.34, "gap_is_direct": false, "least_direct_gap_eV": 3.36, "density_g_per_cm3": 2.24, "volume_Å3_per_atom": 9.33, "magnetic_order": "none", "covalent_groups_of_non_metals_per_formula_unit": {"C3H7N2O2": 1, "C6H6": 1, "PF6": 1}, "dimensions_of_bonding": 0, "is_polar": true, "nearest_neighbours_Å": {"N–H": 1.02, "H–C": 1.08, "C–O": 1.23, "P–F": 1.61, "Ru–O": 2.1}, "neighbours": {"N1, N2, N3 and N4": "2 H at 1.02 to 1.03 Å (106 to 109° apart), 1 C at 1.48 Å and 1 Ru at 2.11 to 2.15 Å (C–N–Ru 102 to 112°)", "H1 and H21": "1 N at 1.02 to 1.03 Å, facing 1 O at 1.85 to 1.95 Å (N–H···O 153 to 163°)", "H2, H4, H5, H6, H7, H8, H9, H11, H12, H13, H15, H16, H18, H19, H22, H24, H25 and H26": "1 C at 1.08 to 1.09 Å", "H3, H10 and H17": "1 N at 1.02 Å, facing 1 F at 2.04 to 2.18 Å (N–H···F 141 to 163°)", "H14 and H20": "1 N at 1.02 to 1.03 Å, facing 1 O at 2.01 Å (N–H···O 152 to 165°)", "H23": "1 N at 1.02 Å, facing 1 F at 1.97 Å (N–H···F 158°)", "Ru1 and Ru2": "1 O at 2.10 to 2.11 Å, 2 N at 2.11 to 2.15 Å and 6 C at 2.16 to 2.20 Å [2 more C at 2.83 to 2.88 Å]", "C1, C2, C3, C9, C11, C12, C13, C14, C15, C16, C17 and C18": "1 H at 1.08 Å, 2 C at 1.40 to 1.43 Å (C–C–C 119 to 121°) and 1 Ru at 2.16 to 2.20 Å", "C4 and C10": "2 H at 1.09 Å (109° apart), 1 N at 1.48 Å and 1 C at 1.52 Å (N–C–C 107°)", "C5 and C8": "1 H at 1.09 Å, 1 N at 1.48 Å and 2 C at 1.52 to 1.53 Å", "C6 and C7": "2 O at 1.23 to 1.29 Å (124° apart) and 1 C at 1.52 to 1.53 Å", "P1 and P2": "6 F at 1.61 to 1.63 Å", "O1 and O4": "1 C at 1.23 to 1.24 Å", "O2 and O3": "1 C at 1.29 Å and 1 Ru at 2.10 to 2.11 Å (C–O–Ru 114°)", "F1, F2, F3, F4, F5, F6, F7, F8, F9, F10, F11 and F12": "1 P at 1.61 to 1.63 Å"}, "lowest_mixture_of_other_formulas": [{"formula": "NH4HF2", "space_group": "Pmna", "share_of_atoms": 0.326, "formation_energy_eV_per_atom": -1.183, "structure_is_from": "the Materials Project"}, {"formula": "C", "share_of_atoms": 0.25}, {"formula": "NH4HPO3F", "space_group": "P-1", "share_of_atoms": 0.174, "formation_energy_eV_per_atom": -1.442, "structure_is_from": "the Materials Project"}, {"formula": "(H3O)PF6", "space_group": "P-1", "share_of_atoms": 0.124, "formation_energy_eV_per_atom": -2.203, "structure_is_by_analogy": true}, {"formula": "CH4", "space_group": "I-43m", "share_of_atoms": 0.073, "formation_energy_eV_per_atom": -0.258, "structure_is_from": "the Materials Project"}, {"formula": "Ru", "share_of_atoms": 0.029}, {"formula": "PNH3F5", "space_group": "P2_1/c", "share_of_atoms": 0.023, "formation_energy_eV_per_atom": -1.989, "structure_is_from": "the Materials Project"}], "energy_above_that_mixture_meV_per_atom": 150}, "structure": {"cell": {"a": 6.266, "b": 9.165, "c": 11.614, "alpha": 99.1, "beta": 103.52, "gamma": 95.35}, "sites": [["N", "1a", -0.0075, -0.0011, 0.0054], ["N", "1a", 0.0319, 0.7561, 0.8526], ["N", "1a", 0.6157, 0.4923, 0.2863], ["N", "1a", 0.7361, 0.2767, 0.139], ["H", "1a", 0.0411, 0.1096, 0.0432], ["H", "1a", 0.1196, 0.949, 0.5877], ["H", "1a", 0.1627, 0.7275, 0.8203], ["H", "1a", 0.1625, 0.2631, 0.36], ["H", "1a", 0.2162, 0.2022, 0.7204], ["H", "1a", 0.1934, 0.6713, 1.0061], ["H", "1a", 0.1996, 0.914, 0.1485], ["H", "1a", 0.4255, 0.5601, 0.1291], ["H", "1a", 0.463, 0.1566, 0.485], ["H", "1a", 0.5225, 0.5369, 0.3403], ["H", "1a", 0.5185, 0.8825, 0.7071], ["H", "1a", 0.5615, 0.3678, -0.0088], ["H", "1a", 0.6148, 0.1344, 0.836], ["H", "1a", 0.6553, 0.1757, 0.0905], ["H", "1a", 0.7024, 0.3996, 0.5689], ["H", "1a", 0.5721, 0.9653, 0.3372], ["H", "1a", 0.7532, 0.5678, 0.3003], ["H", "1a", 0.7857, 0.4883, 0.0944], ["H", "1a", 0.7767, 0.7884, 0.587], ["H", "1a", 0.8423, 0.9658, 0.0212], ["H", "1a", 0.8978, 0.2802, 0.135], ["H", "1a", 0.9611, 0.3003, 0.8385], ["H", "1a", 0.8986, 0.6817, 0.8041], ["H", "1a", 0.9207, 0.7118, 0.0028], ["H", "1a", 0.9205, 0.0165, 0.2776], ["H", "1a", 1.0523, 0.4539, 0.5042], ["Ru", "1a", 0.687, 0.2767, 0.3145], ["Ru", "1a", 0.9951, 0.9783, 0.8222], ["C", "1a", 0.0055, -0.0071, 0.6367], ["C", "1a", 0.0196, 0.2361, 0.3939], ["C", "1a", 0.0577, 0.1371, 0.7104], ["C", "1a", 0.0762, 0.7491, 0.9827], ["C", "1a", 0.1639, 0.9073, 0.0514], ["C", "1a", 0.3062, 0.336, 0.1438], ["C", "1a", 0.3715, 0.9618, 0.0144], ["C", "1a", 0.4905, 0.4623, 0.1584], ["C", "1a", 0.6213, 0.1763, 0.4638], ["C", "1a", 0.6473, 0.4024, 0.0861], ["C", "1a", 0.6621, 0.9554, 0.7037], ["C", "1a", 0.7179, 0.0999, 0.7763], ["C", "1a", 0.6836, 0.0666, 0.3804], ["C", "1a", 0.7567, 0.3139, 0.5113], ["C", "1a", 0.8093, 0.9025, 0.6353], ["C", "1a", 0.9137, 0.1933, 0.7785], ["C", "1a", 0.8819, 0.0962, 0.3464], ["C", "1a", 0.9562, 0.3445, 0.4749], ["P", "1a", 0.1829, 0.721, 0.3562], ["P", "1a", 0.4623, 0.5357, 0.7592], ["O", "1a", 0.1289, 0.3239, 0.0668], ["O", "1a", 0.3311, 0.0114, 0.9146], ["O", "1a", 0.3555, 0.2394, 0.2118], ["O", "1a", 0.5596, 0.9559, 0.075], ["F", "1a", 0.0225, 0.6973, 0.4443], ["F", "1a", 0.1294, 0.5435, 0.2983], ["F", "1a", 0.2364, 0.8965, 0.4126], ["F", "1a", 0.2538, 0.6011, 0.6834], ["F", "1a", 0.3076, 0.4676, 0.8364], ["F", "1a", 0.3411, 0.7435, 0.2667], ["F", "1a", 0.3912, 0.6878, 0.4553], ["F", "1a", 0.4036, 0.3825, 0.6615], ["F", "1a", 0.5223, 0.6907, 0.8569], ["F", "1a", 0.6186, 0.605, 0.682], ["F", "1a", 0.6743, 0.474, 0.8351], ["F", "1a", 0.9722, 0.7498, 0.2549]], "relaxed_in": "r²SCAN+rVV10", "before_relaxation": {"source": "a measured one from the Crystallography Open Database", "space_group": "P1", "cell": {"a": 6.344, "b": 9.394, "c": 11.966, "alpha": 98.94, "beta": 104.23, "gamma": 94.9}, "sites": [["N", "1a", 0, 0, 0], ["N", "1a", 0.0352, 0.7622, 0.8498], ["N", "1a", 0.6101, 0.4917, 0.2805], ["N", "1a", 0.723, 0.2813, 0.1435], ["H", "1a", 0.0355, 0.0953, 0.0378], ["H", "1a", 0.1126, 0.9821, 0.6039], ["H", "1a", 0.1455, 0.7301, 0.8188], ["H", "1a", 0.1534, 0.3136, 0.3916], ["H", "1a", 0.1606, 0.2115, 0.7226], ["H", "1a", 0.2015, 0.6903, 0.9987], ["H", "1a", 0.2193, 0.9146, 0.1301], ["H", "1a", 0.4231, 0.5504, 0.1312], ["H", "1a", 0.4999, 0.1213, 0.4587], ["H", "1a", 0.5302, 0.5311, 0.3293], ["H", "1a", 0.5501, 0.8767, 0.6925], ["H", "1a", 0.5511, 0.3585, 0.0079], ["H", "1a", 0.598, 0.106, 0.8112], ["H", "1a", 0.6558, 0.194, 0.097], ["H", "1a", 0.6631, 0.3566, 0.5519], ["H", "1a", 0.6636, 0.9822, 0.332], ["H", "1a", 0.7359, 0.5542, 0.2907], ["H", "1a", 0.7536, 0.4716, 0.0909], ["H", "1a", 0.8074, 0.8147, 0.5889], ["H", "1a", 0.8678, 0.9631, 0.0096], ["H", "1a", 0.87, 0.2874, 0.1468], ["H", "1a", 0.9032, 0.2734, 0.8263], ["H", "1a", 0.9078, 0.7011, 0.8122], ["H", "1a", 0.9589, 0.7237, 0.0025], ["H", "1a", 0.9903, 0.0783, 0.2984], ["H", "1a", 0.9898, 0.4528, 0.5183], ["Ru", "1a", 0.6851, 0.2841, 0.3133], ["Ru", "1a", 0.9939, 0.979, 0.8206], ["C", "1a", 0.0082, 0.0073, 0.646], ["C", "1a", 0.0208, 0.2746, 0.4052], ["C", "1a", 0.0366, 0.1435, 0.7165], ["C", "1a", 0.0916, 0.7576, 0.9796], ["C", "1a", 0.1819, 0.9079, 0.0431], ["C", "1a", 0.2976, 0.3322, 0.1464], ["C", "1a", 0.3762, 0.9648, 0.0021], ["C", "1a", 0.4817, 0.4628, 0.1588], ["C", "1a", 0.6326, 0.1604, 0.4451], ["C", "1a", 0.6338, 0.3965, 0.0904], ["C", "1a", 0.674, 0.9447, 0.6986], ["C", "1a", 0.7024, 0.0809, 0.7692], ["C", "1a", 0.7298, 0.0777, 0.3698], ["C", "1a", 0.7295, 0.3001, 0.5004], ["C", "1a", 0.8268, 0.9079, 0.6371], ["C", "1a", 0.8838, 0.1803, 0.7781], ["C", "1a", 0.9239, 0.1348, 0.3499], ["C", "1a", 0.9236, 0.3572, 0.4805], ["P", "1a", 0.1887, 0.733, 0.3594], ["P", "1a", 0.4689, 0.5291, 0.763], ["O", "1a", 0.1217, 0.3222, 0.0692], ["O", "1a", 0.3216, 0.0145, 0.906], ["O", "1a", 0.3478, 0.2469, 0.2175], ["O", "1a", 0.5649, 0.9652, 0.0603], ["F", "1a", 0.0155, 0.6969, 0.4289], ["F", "1a", 0.1171, 0.5721, 0.2859], ["F", "1a", 0.2434, 0.8908, 0.4316], ["F", "1a", 0.2641, 0.5915, 0.6874], ["F", "1a", 0.3086, 0.4794, 0.8385], ["F", "1a", 0.3457, 0.768, 0.2809], ["F", "1a", 0.371, 0.6739, 0.4465], ["F", "1a", 0.3927, 0.3806, 0.6746], ["F", "1a", 0.5287, 0.6844, 0.8508], ["F", "1a", 0.6181, 0.5808, 0.6822], ["F", "1a", 0.6611, 0.4677, 0.8408], ["F", "1a", 0.9898, 0.781, 0.2712]]}}, "measured": ["Measured at 180 K: a = 6.344 Å, b = 9.394 Å, c = 11.966 Å, α = 98.94°, β = 104.23° and γ = 94.90° (Scrase et al., Inorganic chemistry, 2015; COD 4342719). The relaxed volume is 6.3% smaller. In the measured cell, the relaxed fractional coordinates put the farthest atom 0.65 Å from its measured place. One P atom's 6 nearest F in the measured crystal lie at a mean of 1.57 Å, and in the relaxed one the same atoms lie at a mean of 1.62 Å. One Ru atom's nearest O in the measured crystal lies at 2.05 Å, and in the relaxed one those two lie 2.10 Å apart. Either the calculation or the measurement may be at fault, since published coordinates are often much less sure than the cell."], "notes_on_the_results": {"notes": ["DFT reaches this structure both by itself and after a learned potential has taken the relaxation's first steps. No distortion of lower symmetry was looked for, except any that an order of spins or orbitals brings, so the crystal may be unstable against one.", "The crystal's relaxation moved far from the starting structure.", "Its volume ends 6% smaller than in the measured structure from which it began. The calculation leaves out thermal and zero-point expansion.", "The strongest bonds, judged by their lengths, form separate RuC₉O₂N₂H₁₃ and PF₆ groups, and the shortest contact between those is H–O at 1.85 Å. That joins two of one kind of part, and not parts of different kinds. Between atoms other than H it is N–O at 2.80 Å.", "The formation energy is relative to N₂ molecules, H₂ molecules, hcp Ru, graphite, black P (measured enthalpies usually start from red P or else from white P, which lies higher), O₂ molecules and F₂ molecules.", "No moments survive from a start with parallel spins.", "The band gap is indirect, from the zone-boundary point k = (0.5, 0, 0) to the zone-boundary point k = (0.5, 0, −0.5). At their nearest, the two edges' k-points lie 0.28 Å⁻¹ apart. The least direct gap lies at the zone-boundary point k = (0, 0, 0.5). Here k is in the reciprocal axes of the conventional cell."]}, "run_times": {"relaxation_and_ground_state": ["The learned potential PET-MAD, first guess at the structure, which DFT may not use (68 atoms): 82 s on 4 vCPUs (AMD EPYC).", "r²SCAN+rVV10 single point, 2 runs (68 atoms, 16 k-points, spin-polarised): 23 to 48 s each on 16 vCPUs.", "r²SCAN+rVV10 relaxation, 4 runs (68 atoms): from 30 s (12 k-points, 5 steps) to 86 s (72 k-points, 2 steps) on 16 vCPUs (Intel Xeon), summing to 4.0 min.", "r²SCAN+rVV10 single point with band energies, 2 runs (68 atoms, 16 k-points): 46 s (bands at 86 k-points) and 49 s (bands at 96 k-points) on 16 vCPUs (AMD EPYC).", "Together these used 1.9 vCPU-hours."]}}